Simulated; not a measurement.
{"material": "amorphous Sc₀.₉Tb₀.₁O₁.₂₉N₀.₁₄ on GaN", "family": "amorphous insulators on GaN and silicon carbide", "design": {"channel": "GaN", "host": "Sc", "guest": "Tb", "share": 0.1, "nitrogen": 0.1}, "what": "one cell of amorphous Sc₀.₉Tb₀.₁O₁.₂₉N₀.₁₄", "formula": "Sc38Tb4N6O54", "method": "Quenched from the melt with the learned potential PET-MAD, which also gave the vibrations, and relaxed with its cell in r²SCAN (our DFT code). The gap with vibrations is from one snapshot, so its difference from the gap at rest is noisy. A gap is at Γ. It passes over one filled level for every 20 anions, and up to as many empty ones that are spread over fewer than ten atoms. The optical permittivity is from r²SCAN in VASP.", "check_against_measurements": {"summary": "Barriers for holes were compared with 18 photoemission values from three groups, mostly of simple oxides on GaN. A change of insulator within one group's values was 0.63 eV off, against 1.03 eV for predicting no change, but among the metal oxides alone it was hardly better than predicting no change. Barriers for electrons failed the same check (1.6 eV off, no better than no change), and oxynitrides, the interface's own dipole and the other properties are unchecked.", "properties": {"barrier for holes": {"bar": "missed, with an error in a change of 0.63 eV, where 0.5 was allowed and predicting no change gives 1.03", "least_change_taken_as_resolved": "0.65 eV"}}, "failed": {"barrier for electrons": "an error in a change of 1.63 eV, against a bar of 0.50 and 1.60 for predicting no change"}}, "known_limit": "Against 12 measured cases on GaN and SiC, ten of this method's conduction edges were within about 0.8 eV, as often high as low. MgO's was about 3 eV too low, and that of an oxide of Al and Ti 1.5 eV too high. So a change in the barrier for electrons between insulators was no better than predicting none. Where our DFT code holds a lanthanide's 4f shell in the core, it uses pslibrary's PAW files with an added f projector. That projector was set by agreement with VASP, so a repeat in VASP isn't wholly independent.", "caveats": ["The learned potential treated Tb as Y. DFT has Tb with its 4f shell in the core, so the edges leave out any 4f levels.", "By our own rule, a cell is partly crystallised if its cations' strongest Bragg peak is over half a perfect crystal's. Glassy ones have 0.15 to 0.4 of it, and some lie between.", "The hybrid's gaps of these glasses can miss those of real films by about 2 eV either way. Silica's is 9.9 eV against a measured 8.9 (Afanas'ev and Stesmans, 2000), and MgO's barriers on GaN are 2.3 eV for holes and 0.1 for electrons, against a measured 1.2 and 2.8 (Supardan and colleagues, 2019)."], "quench_ps": 14.1, "partly_crystallised": false, "gap_ev": {"r2scan": 3.489, "hse06": 4.462, "dielectric_dependent_pbe0": 4.999, "dielectric_dependent_pbe0_with_vibrations": 4.582}, "cations": {"Sc": {"anions_around": 5.816, "median_bond_angstrom": 2.116}, "Tb": {"anions_around": 7.25, "median_bond_angstrom": 2.366}}, "largest_force_left_ev_angstrom": 0.045, "structure_from_learned_potential": {"lattice_angstrom": [[10.954, 0.0, 0.0], [0.0, 10.954, 0.0], [0.0, 0.0, 10.954]], "sites_fractional": [["O", 0.6887, 0.6907, 0.632], ["O", 0.1345, 0.8238, 0.8996], ["Tb", 0.2614, 0.8576, 0.7495], ["O", 0.8104, 0.567, 0.4819], ["Sc", 0.7997, 0.7267, 0.777], ["Sc", 0.5558, 0.6499, 0.9164], ["N", 0.2568, 0.2162, 0.7062], ["Sc", 0.4106, 0.1185, 0.761], ["O", 0.1564, 0.9355, 0.5797], ["O", 0.3005, 0.1229, 0.4631], ["Sc", 0.7123, 0.7698, 0.441], ["O", 0.7485, 0.3148, 0.889], ["Sc", 0.6544, 0.4156, 0.027], ["O", 0.2157, 0.4801, 0.1124], ["O", 0.8031, 0.1039, 0.346], ["Sc", 0.4576, 0.5253, 0.4107], ["Sc", 0.9413, 0.2228, 0.2961], ["Sc", 0.2054, 0.9428, 0.0397], ["O", 0.6232, 0.4383, 0.2033], ["Sc", 0.6679, 0.0278, 0.2401], ["O", 0.9688, 0.5173, 0.6998], ["Sc", 0.9034, 0.2016, 0.7244], ["Sc", 0.6944, 0.2292, 0.4927], ["Sc", 0.9293, 0.4459, 0.5277], ["O", 0.5748, 0.3779, 0.4537], ["O", 0.9079, 0.2718, 0.1179], ["O", 0.2619, 0.4998, 0.8466], ["O", 0.6321, 0.9177, 0.5505], ["N", 0.7439, 0.5769, 0.9123], ["N", 0.5499, 0.1815, 0.6351], ["Sc", 0.659, 0.521, 0.5768], ["N", 0.8941, 0.8211, 0.4376], ["O", 0.0429, 0.0892, 0.4088], ["Sc", 0.2057, 0.9728, 0.3698], ["N", 0.3776, 0.8892, 0.3751], ["O", 0.8373, 0.343, 0.3865], ["O", 0.2021, 0.2598, 0.0186], ["O", 0.4618, 0.2699, 0.8786], ["O", 0.2235, 0.0427, 0.1993], ["N", 0.2966, 0.4484, 0.5507], ["Sc", 0.1412, 0.1262, 0.5829], ["Sc", 0.8067, 0.166, 0.007], ["Sc", 0.149, 0.1566, 0.8718], ["Sc", 0.3441, 0.3917, 0.9786], ["O", 0.4971, 0.497, 0.9904], ["O", 0.214, 0.7029, 0.6291], ["O", 0.5178, 0.9911, 0.122], ["Sc", 0.4979, 0.1382, 0.0155], ["O", 0.8449, 0.8151, 0.9431], ["Sc", 0.0481, 0.7818, 0.5652], ["Sc", 0.3635, 0.5699, 0.6882], ["O", 0.1033, 0.3096, 0.2527], ["O", 0.6435, 0.2224, 0.0975], ["O", 0.7706, 0.01, 0.0897], ["O", 0.7588, 0.3618, 0.6389], ["O", 0.3368, 0.6188, 0.3194], ["O", 0.6141, 0.6123, 0.3907], ["O", 0.3065, 0.7963, 0.0924], ["Sc", 0.4711, 0.0105, 0.4781], ["Sc", 0.5312, 0.2928, 0.2593], ["O", 0.5643, 0.1411, 0.3651], ["O", 0.1365, 0.7938, 0.3855], ["O", 0.5321, 0.4797, 0.7127], ["Sc", 0.9836, 0.7065, 0.3116], ["O", 0.4206, 0.9509, 0.6625], ["O", 0.0361, 0.7274, 0.1345], ["Sc", 0.3017, 0.7395, 0.4523], ["O", 0.8017, 0.1083, 0.5966], ["Sc", 0.3834, 0.2835, 0.5268], ["Sc", 0.6028, 0.3202, 0.7593], ["O", 0.6549, 0.8431, 0.8002], ["Sc", 0.6726, 0.0258, 0.7118], ["O", 0.2995, 0.0317, 0.9001], ["O", 0.9904, 0.5273, 0.986], ["O", 0.4224, 0.7207, 0.7958], ["Tb", 0.1508, 0.4001, 0.7038], ["Sc", 0.8765, 0.6665, 0.0502], ["O", 0.4509, 0.6625, 0.5495], ["O", 0.4114, 0.264, 0.1207], ["Sc", 0.9678, 0.9352, 0.8629], ["O", 0.5769, 0.7645, 0.0493], ["Sc", 0.8826, 0.4565, 0.8488], ["O", 0.0541, 0.0423, 0.9838], ["O", 0.3641, 0.341, 0.3351], ["O", 0.9386, 0.8235, 0.7089], ["O", 0.8189, 0.0687, 0.8386], ["O", 0.8321, 0.6275, 0.221], ["Sc", 0.8912, 0.0033, 0.4663], ["Sc", 0.0606, 0.3681, 0.0628], ["Sc", 0.7477, 0.5042, 0.3178], ["Sc", 0.4614, 0.8313, 0.198], ["O", 0.0387, 0.0772, 0.7373], ["Sc", 0.2562, 0.2184, 0.2041], ["Tb", 0.18, 0.6547, 0.0176], ["O", 0.5743, 0.0523, 0.873], ["O", 0.6335, 0.8642, 0.3008], ["O", 0.01, 0.3042, 0.8576], ["Tb", 0.2001, 0.4724, 0.3304], ["Sc", 0.5361, 0.7939, 0.6611], ["O", 0.0403, 0.5527, 0.411], ["Sc", 0.6655, 0.9085, 0.9782], ["O", 0.0209, 0.2829, 0.5902]]}, "structure_after_r2scan": {"lattice_angstrom": [[10.991, 0.056, 0.256], [0.056, 10.878, 0.449], [0.256, 0.449, 10.829]], "sites_fractional": [["O", 0.6865, 0.683, 0.6474], ["O", 0.1188, 0.831, 0.9012], ["Tb", 0.2511, 0.8631, 0.7352], ["O", 0.814, 0.5902, 0.4607], ["Sc", 0.7988, 0.7154, 0.7888], ["Sc", 0.559, 0.6382, 0.9484], ["N", 0.2654, 0.2254, 0.675], ["Sc", 0.4121, 0.1148, 0.7577], ["O", 0.1456, 0.9352, 0.5726], ["O", 0.2762, 0.1491, 0.4249], ["Sc", 0.7172, 0.7728, 0.4656], ["O", 0.7655, 0.3037, 0.8826], ["Sc", 0.6879, 0.3978, 0.0332], ["O", 0.2454, 0.475, 0.0842], ["O", 0.7962, 0.119, 0.3441], ["Sc", 0.456, 0.5165, 0.3834], ["Sc", 0.9367, 0.2416, 0.292], ["Sc", 0.186, 0.9551, 0.0361], ["O", 0.6228, 0.4408, 0.2038], ["Sc", 0.6691, 0.0384, 0.2428], ["O", 0.9534, 0.5475, 0.6872], ["Sc", 0.9007, 0.2142, 0.7188], ["Sc", 0.6878, 0.234, 0.4883], ["Sc", 0.9161, 0.4492, 0.5209], ["O", 0.5713, 0.3781, 0.4535], ["O", 0.9077, 0.2862, 0.1057], ["O", 0.2658, 0.4782, 0.8278], ["O", 0.6505, 0.9176, 0.5866], ["N", 0.7648, 0.5641, 0.9374], ["N", 0.5656, 0.1858, 0.6476], ["Sc", 0.6542, 0.5239, 0.5731], ["N", 0.8964, 0.8278, 0.4394], ["O", 0.031, 0.1031, 0.4047], ["Sc", 0.1887, 0.9582, 0.3743], ["N", 0.3604, 0.8857, 0.3769], ["O", 0.8328, 0.3628, 0.3782], ["O", 0.2034, 0.2545, 0.9983], ["O", 0.4594, 0.2457, 0.8759], ["O", 0.1992, 0.0402, 0.1971], ["N", 0.3262, 0.481, 0.5343], ["Sc", 0.135, 0.1422, 0.5635], ["Sc", 0.8506, 0.1428, 0.0052], ["Sc", 0.1489, 0.1726, 0.8477], ["Sc", 0.3527, 0.3722, 0.9683], ["O", 0.5249, 0.4541, 0.9757], ["O", 0.1956, 0.6857, 0.6468], ["O", 0.5279, 0.9721, 0.1314], ["Sc", 0.5085, 0.1262, 0.0232], ["O", 0.8508, 0.8071, 0.9502], ["Sc", 0.0359, 0.7708, 0.5751], ["Sc", 0.3785, 0.5726, 0.7001], ["O", 0.1031, 0.3266, 0.2414], ["O", 0.6419, 0.21, 0.1108], ["O", 0.775, 0.9966, 0.0965], ["O", 0.7613, 0.3708, 0.6334], ["O", 0.352, 0.6448, 0.2976], ["O", 0.6028, 0.6201, 0.4059], ["O", 0.2914, 0.8086, 0.084], ["Sc", 0.4891, 0.9733, 0.4648], ["Sc", 0.5228, 0.2891, 0.2487], ["O", 0.5529, 0.1429, 0.3736], ["O", 0.1317, 0.7763, 0.3968], ["O", 0.5355, 0.4782, 0.713], ["Sc", 0.9728, 0.6907, 0.3307], ["O", 0.4209, 0.955, 0.6622], ["O", 0.0716, 0.6519, 0.163], ["Sc", 0.2977, 0.7191, 0.4631], ["O", 0.8095, 0.1232, 0.5946], ["Sc", 0.3812, 0.289, 0.5193], ["Sc", 0.6075, 0.3192, 0.7716], ["O", 0.6413, 0.7909, 0.8486], ["Sc", 0.6785, 0.0377, 0.7164], ["O", 0.2772, 0.0285, 0.88], ["O", 0.0195, 0.5336, 0.9593], ["O", 0.4031, 0.7044, 0.835], ["Tb", 0.1504, 0.4442, 0.6648], ["Sc", 0.9046, 0.6544, 0.0486], ["O", 0.4403, 0.7175, 0.5808], ["O", 0.4013, 0.2339, 0.1287], ["Sc", 0.9624, 0.9363, 0.8528], ["O", 0.5629, 0.7378, 0.0877], ["Sc", 0.8977, 0.4579, 0.8467], ["O", 0.0248, 0.0569, 0.9796], ["O", 0.3644, 0.3664, 0.3188], ["O", 0.9225, 0.8365, 0.7062], ["O", 0.8193, 0.0683, 0.8379], ["O", 0.8312, 0.6496, 0.2162], ["Sc", 0.8837, 0.009, 0.4695], ["Sc", 0.0778, 0.3694, 0.0491], ["Sc", 0.7337, 0.5233, 0.3099], ["Sc", 0.4258, 0.8151, 0.2025], ["O", 0.0404, 0.0865, 0.7285], ["Sc", 0.2504, 0.2081, 0.2398], ["Tb", 0.2052, 0.6545, 0.9865], ["O", 0.5713, 0.0234, 0.8801], ["O", 0.6216, 0.8932, 0.3548], ["O", 0.0172, 0.3126, 0.8368], ["Tb", 0.1966, 0.5084, 0.2822], ["Sc", 0.5355, 0.8002, 0.6988], ["O", 0.0552, 0.5418, 0.4295], ["Sc", 0.66, 0.8885, 0.0052], ["O", 0.0235, 0.3013, 0.5807]]}, "run_times": ["r²SCAN and HSE06 on the channel's crystal in our DFT code (4 atoms): 11 s on 16 vCPUs (Intel Xeon).", "melt, quench and vibrations of the glass with PET-MAD, 6 runs (102 atoms): 1,616 to 1,749 s each on 4 vCPUs (AMD EPYC).", "r²SCAN relaxation of the glass in our DFT code, 6 runs (102 atoms): 193 to 547 s each on 16 vCPUs (Intel Xeon).", "levels of the glass in our DFT code, once with HSE06 and twice with dielectric-dependent PBE0, 6 runs (102 atoms): 389 to 582 s each on 16 vCPUs (Intel Xeon).", "melt and quench of the insulator on the channel with PET-MAD, 10 runs (293 atoms): 1,023 to 1,816 s each on 16 vCPUs (AMD EPYC).", "r²SCAN relaxation of the stack in our DFT code, 10 runs (383 atoms): 546 to 1,021 s each on 16 vCPUs (Intel Xeon)."]}